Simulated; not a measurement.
{"formula": "MnFeIrGe", "space_group": "Pmn2_1", "property": "altermagnetism and spin splitting", "method": {"name": "r²SCAN", "program": "dft", "known_error": "Its classing of a given order agreed with a second analysis for all 137 antiferromagnets in our tests, so it is as sure as the calculated order and structure."}, "notes": ["The values leave out spin–orbit coupling.", "The remaining notes are on the crystal's structure and ground state.", "r²SCAN puts the magnetic metals Cr, Fe and Co too low in energy beside many of their compounds, so one that has been made can seem unstable, most of all where that element is among its competing phases.", "r²SCAN can give a metal moments that are too large, or that the real one lacks, and can choose the wrong order."], "structure": {"cell": {"a": 4.093, "b": 4.14, "c": 6.26}, "sites": [["Mn", "2a", 0, 0.2349, 0], ["Fe", "2a", 0, 0.7364, 0.2471], ["Ir", "2a", 0, 0.7392, 0.7504], ["Ge", "2a", 0, 0.2498, 0.5005]], "relaxed_in": "r²SCAN", "starting_structure": "a calculated one from the Open Quantum Materials Database"}, "values": {"is_altermagnet": false, "largest_spin_moment_within_a_sphere_μB": 3.47, "best_other_order_less_best_altermagnet_meV_per_magnetic_atom": -35}, "ground_state": {"method": "r²SCAN", "program": "dft", "energy_above_hull_meV_per_atom": 128, "magnetic_order": "antiferromagnetic"}, "notes_on_the_results": {"notes": ["In the calculated order, spins are opposed in 1/4 of the Fe–Mn pairs at 2.59 Å. The real crystal's pattern can be another.", "It isn't an altermagnet, since a translation takes one spin's atoms to the other's, which makes the two spins' bands the same at every k-point. Of the orders that were searched, the best altermagnet lies 35 meV per Mn or Fe atom higher. That compares the best order of each sort on the structure and k-points of the search's rougher runs, and so leaves out what each gains by relaxing.", "The remaining notes are on the crystal's structure and ground state.", "The crystal's relaxation began in space group F-43m with 4 atoms in the primitive cell, and didn't keep that symmetry."]}}